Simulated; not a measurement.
{"title": "First ligand exchange, on hydroxylated α-Al₂O₃(0001), with 15.3 bridging OH per nm²: ZnMe₂ binds at O–H and loses Me as CH₄", "sort": "first ligand exchange", "process": "Steps of this sort occur in a precursor's half-cycle of atomic layer deposition. These molecules and this surface are one of many combinations that were calculated for comparison, and need not be a working process.", "equation": "O–H* + ZnMe₂ → O–ZnMe* + CH₄", "notation": "A star marks what is bound to the surface. Me is methyl.", "surface": "hydroxylated α-Al₂O₃(0001), with 15.3 bridging OH per nm²", "molecules": ["ZnMe₂, dimethylzinc", "CH₄, methane"], "series": [{"series": "on several surfaces: ZnMe₂ binds at X–H and loses Me as CH₄", "what_changes": "the surface", "here": "hydroxylated α-Al₂O₃(0001), with 15.3 bridging OH per nm²"}, {"series": "on hydroxylated α-Al₂O₃(0001), with 15.3 bridging OH per nm²: ZnL₂ binds at O–H and loses L as HL", "what_changes": "the ligand L", "here": "Me"}], "method": {"slab": "The slab was cut from the bulk crystal, with 4 Al–O₃–Al layers, of which the lowest is held. Each outer Al was replaced by three H. Its back is bare and relaxed. The cell has r²SCAN+rVV10's own lattice constants. For this record DFT relaxed all but the 35 held atoms of the slab's 154 (Al₄₉H₂₁O₈₄), in a periodic cell of 12.58 by 12.58 Å at 120° (1.37 nm²) that is 22.5 Å high. Any DFT that went into making the slab beforehand, as for its lattice constants, was done in our DFT code, another plane-wave PAW code.", "dft": "Plane-wave PAW DFT in VASP 6.6.1, with a cutoff of 500 eV, the Γ point alone, Gaussian smearing of 0.01 eV and a dipole correction. Each gas is one molecule in a box, at the same cutoff. The PAW datasets are VASP's Al, C_GW_new, H_GW, O_GW_new and Zn_GW, whose projectors are applied in real space on slabs. Structures were converged on r²SCAN+rVV10's own forces, to 0.03 eV/Å unless a doubt says otherwise, by our optimiser, in which a learned potential only chooses the next point. Each energy is then a single point from a fresh start, with its total moment held at a whole number. Where a closed shell on a slab had orbitals that polarise easily, or a narrow gap, a start with opposed moments was tried too, and a triplet if that won, if the gap was narrow or, in r²SCAN+rVV10, if one atom had filled and empty levels close together. A molecule with a small gap was tried at other total moments. Other methods began from r²SCAN+rVV10's moments, and on a slab kept an open shell's total. The lowest state is given, and that search can miss a lower one. The values in HSE06-D3(BJ), rev-vdW-DF2 and RPBE are such single points on r²SCAN+rVV10's structures, and not those methods' own minima or saddles. RPBE has no dispersion term, so can put a state that dispersion binds, as it does a large adsorbed molecule, far too high. Short launches in RPBE start each run, seed its spins, and print the charges of r²SCAN+rVV10's orbitals, which they then hold still. Their energies and forces, of which VASP can warn, aren't used.", "search": "Paths were searched with the potential PET-MAD (PET-MAD-S 1.6, learned from r²SCAN without spin), with D3(BJ) added. From 28 choices of reacting atoms it relaxed 212 poses with the bonds half made, tried to climb from 32 of them to saddles, and drove the bonds from 20 other starts, and found 45 paths, repeats included. The choices were of these sorts: at an OH bonded to two Al, with that group's own hydrogen; at an OH bonded to two Al, with the proton of a neighbour, an OH bonded to two Al; at an OH bonded to two Al, with that group's own hydrogen, from a start that also touches an OH bonded to two Al. A second learned potential made 168 further searches for saddles and relaxed 200 poses of the adsorbed gas. The path that is given began as the second potential's proposal. 8 of the lowest paths were then tried in DFT. The record gives one that runs downhill from the gas if there is one, and otherwise the lowest, preferring those without side reactions. Each saddle has a negative curvature in DFT, and was followed down on both sides. A lower path, or another reaction altogether, may exist. Any barrier between the gas and the path's start wasn't searched for in DFT.", "zero_point_terms": "They are harmonic, from the vibrations of 16 atoms at and around the reacting bonds, with all the others held. Each is for r²SCAN+rVV10's own states, and needn't suit a method whose value is between others. DFT's are from central differences of 0.03 Å, which soften the turning of an X–H, so that a free H₂'s or HF's reads up to about 200i cm⁻¹. "}, "known_errors": ["This sort of step missed our check against measurements. Against 4 measured apparent activation energies, of silanes with silica's OH and of water with Al–CH₃, with zero-point terms added, r²SCAN+rVV10 was off by 0.27 eV on average (31% of their mean size), and too low in 2. On the same structures the error was 0.26 eV (30%) in HSE06-D3(BJ), 0.28 eV (33%) in rev-vdW-DF2, 0.48 eV (56%) in RPBE. Of 5 differences over 0.3 eV between those cases, r²SCAN+rVV10 had the right sign in 3, and was off by 0.45 eV (55%) on average. One reference was measured in supercritical CO₂, and one is our slope through two measured rates. No barrier of a metal precursor, or on a nitride, was checked. As a rough test of energies, one molecule's ligand exchanges in r²SCAN+rVV10 released this share of a whole cycle's measured heat, which includes the film's condensation: 72% for Al₂O₃. These checks, and any counts of repeated searches, are from calculations in our DFT code, another code. On our DFT code's structures for 81 cases, VASP's barriers and energies differed from that code's by a mean 0.016 eV in r²SCAN+rVV10 (1.4% of their mean size), by 0.009 eV or less in HSE06-D3(BJ) and RPBE (under 1%), and by 0.031 eV in rev-vdW-DF2 (3%). In the 38 quickest of 64 cases that were repeated whole, r²SCAN+rVV10's values differed by a median 0.013 eV (1%). But three of those searches ended with another path or site, and had values up to fourfold, or 1.5 eV, apart.", "In 97 random steps of this kind, searched with one potential, a second search with twice the tries found a path more than 0.1 eV lower, or one with no barrier, in 16, where barriers averaged 0.9 eV. Three slower ones hadn't ended, and neither search can find a mechanism that wasn't among its routes.", "In our DFT code, a finer k-mesh moved barriers and reaction energies by under 0.01 eV on average (under 1%), and by 0.17 eV at most.", "Energies are electronic ones, extrapolated to no smearing, with no zero-point, thermal or entropy terms and no spin–orbit coupling. They hold for this slab and coverage, and the slab's size wasn't varied for this case."], "reacting_bonds": {"site_and_mechanism": "at an OH bonded to two Al, with that group's own hydrogen, from a start that also touches an OH bonded to two Al", "bonds_to_form": ["H135–C160", "Zn155–O114"], "bonds_to_break": ["O114–H135", "Zn155–C160"], "pairs_that_the_search_drew_together": ["Zn155–O128"]}, "outcome": "One saddle was found on the path.", "values": [{"quantity": "barrier", "definition": "The energy of the saddle less that of the path's start.", "eV": {"r²SCAN+rVV10": 0.76, "HSE06-D3(BJ)": 0.81, "rev-vdW-DF2": 0.75, "RPBE": 0.83}, "agreement": "The slab's 3 methods with dispersion span 0.06 eV, or 8% of r²SCAN+rVV10's value.", "zero_point_term_to_add_eV": {"r²SCAN+rVV10": -0.13}}, {"quantity": "saddle's energy from the gas", "definition": "The energy of the saddle less that of the reactants apart. It's negative where the saddle lies below the gas's level.", "eV": {"r²SCAN+rVV10": -0.01, "HSE06-D3(BJ)": 0.01, "rev-vdW-DF2": 0.22, "RPBE": 1.18}, "agreement": "The slab's 3 methods with dispersion lie on both sides of zero, and span 0.23 eV.", "zero_point_term_to_add_eV": {"r²SCAN+rVV10": -0.09}}, {"quantity": "reverse barrier", "definition": "The energy of the saddle less that of the path's end.", "eV": {"r²SCAN+rVV10": 1.57, "HSE06-D3(BJ)": 1.62, "rev-vdW-DF2": 1.59, "RPBE": 1.87}, "agreement": "The slab's 3 methods with dispersion span 0.05 eV, or 3% of r²SCAN+rVV10's value.", "zero_point_term_to_add_eV": {"r²SCAN+rVV10": -0.1}}, {"quantity": "largest rise", "definition": "Each method's own largest rise from one state to a later one, between the reactants and the products, among the states that it calculated. In r²SCAN+rVV10 it's from the path's start to the saddle.", "eV": {"r²SCAN+rVV10": 0.76, "HSE06-D3(BJ)": 0.81, "rev-vdW-DF2": 0.75, "RPBE": 1.18}, "agreement": "The slab's 3 methods with dispersion span 0.06 eV, or 8% of r²SCAN+rVV10's value.", "zero_point_term_to_add_eV": {"r²SCAN+rVV10": -0.13}}, {"quantity": "adsorption energy", "definition": "The energy of the path's start less that of the reactants apart. It's negative where the gas binds, before it reacts. Only places near the reacting sites were searched.", "eV": {"r²SCAN+rVV10": -0.77, "HSE06-D3(BJ)": -0.8, "rev-vdW-DF2": -0.54, "RPBE": 0.35}, "agreement": "The slab's 3 methods with dispersion agree on the sign, and span 0.26 eV, or 34% of r²SCAN+rVV10's value. RPBE, without dispersion, has the opposite sign to r²SCAN+rVV10.", "zero_point_term_to_add_eV": {"r²SCAN+rVV10": 0.04}}, {"quantity": "reaction energy", "definition": "The energy of the products apart less that of the reactants apart. It's negative where the step releases energy. The surface after was relaxed from this path's end, and may not be in its lowest form.", "eV": {"r²SCAN+rVV10": -1.42, "HSE06-D3(BJ)": -1.42, "rev-vdW-DF2": -1.23, "RPBE": -0.77}, "agreement": "The slab's 3 methods with dispersion agree on the sign, and span 0.19 eV, or 13% of r²SCAN+rVV10's value. RPBE, without dispersion, has the same sign as r²SCAN+rVV10.", "zero_point_term_to_add_eV": {"r²SCAN+rVV10": -0.01}}, {"quantity": "reaction energy before anything leaves", "definition": "The energy of the path's end less that of the reactants apart.", "eV": {"r²SCAN+rVV10": -1.58, "HSE06-D3(BJ)": -1.61, "rev-vdW-DF2": -1.37, "RPBE": -0.69}, "agreement": "The slab's 3 methods with dispersion agree on the sign, and span 0.24 eV, or 15% of r²SCAN+rVV10's value. RPBE, without dispersion, has the same sign as r²SCAN+rVV10.", "zero_point_term_to_add_eV": {"r²SCAN+rVV10": 0.01}}, {"quantity": "desorption energy of what leaves", "definition": "The energy of the products apart less that of the path's end. It includes the surface's relaxation afterwards, and no barrier to it was searched for.", "eV": {"r²SCAN+rVV10": 0.16, "HSE06-D3(BJ)": 0.18, "rev-vdW-DF2": 0.14, "RPBE": -0.08}, "agreement": "The slab's 3 methods with dispersion agree on the sign, and span 0.04 eV, or 25% of r²SCAN+rVV10's value. RPBE, without dispersion, has the opposite sign to r²SCAN+rVV10.", "zero_point_term_to_add_eV": {"r²SCAN+rVV10": -0.02}}], "rate_constants": {"about": "log₁₀ of rates in s⁻¹ over one saddle at one site, by harmonic transition-state theory. Each takes its method's energies, and r²SCAN+rVV10's quantum vibrations of the atoms that the zero-point terms cover, with those under 50 cm⁻¹ raised to that. The spread is that of the methods with dispersion. It isn't the whole error, since tunnelling, other paths, anharmonic motion and the other atoms' entropy are left out. None is given where a barrier is too low for the theory, or from a molecule that the method binds by under 3kT. They haven't been checked against measurements, and aren't rates of growth or etching.", "tables": [{"of": "From the gas over the saddle. It's for a free site and an ideal gas at 1 Torr, and holds while adsorbed molecules mostly desorb again. None is given where they would mostly fill the site.", "rates": [{"celsius": 100, "log10_per_second": {"r²SCAN+rVV10": 2.3, "HSE06-D3(BJ)": 1.9, "rev-vdW-DF2": -0.9, "RPBE": -13.9}, "spread_in_decades": 3.2}, {"celsius": 200, "log10_per_second": {"r²SCAN+rVV10": 2.1, "HSE06-D3(BJ)": 1.8, "rev-vdW-DF2": -0.4, "RPBE": -10.7}, "spread_in_decades": 2.5}, {"celsius": 300, "log10_per_second": {"r²SCAN+rVV10": 2.0, "HSE06-D3(BJ)": 1.8, "rev-vdW-DF2": 0.0, "RPBE": -8.5}, "spread_in_decades": 2.0}, {"celsius": 400, "log10_per_second": {"r²SCAN+rVV10": 2.0, "HSE06-D3(BJ)": 1.8, "rev-vdW-DF2": 0.2, "RPBE": -7.0}, "spread_in_decades": 1.8}]}, {"of": "From the path's start over the saddle. The molecule can desorb instead, so this doesn't rank gases by how readily they react.", "rates": [{"celsius": 100, "log10_per_second": {"r²SCAN+rVV10": 4.2, "HSE06-D3(BJ)": 3.4, "rev-vdW-DF2": 4.2, "RPBE": null}, "spread_in_decades": 0.8}, {"celsius": 200, "log10_per_second": {"r²SCAN+rVV10": 6.0, "HSE06-D3(BJ)": 5.4, "rev-vdW-DF2": 6.1, "RPBE": null}, "spread_in_decades": 0.7}, {"celsius": 300, "log10_per_second": {"r²SCAN+rVV10": 7.2, "HSE06-D3(BJ)": 6.7, "rev-vdW-DF2": 7.3, "RPBE": null}, "spread_in_decades": 0.6}, {"celsius": 400, "log10_per_second": {"r²SCAN+rVV10": 8.1, "HSE06-D3(BJ)": 7.7, "rev-vdW-DF2": 8.1, "RPBE": null}, "spread_in_decades": 0.4}]}, {"of": "Backwards from the path's end over the saddle. The molecule can desorb instead, so this doesn't rank gases by how readily they react.", "rates": [{"celsius": 100, "log10_per_second": {"r²SCAN+rVV10": -9.1, "HSE06-D3(BJ)": -9.8, "rev-vdW-DF2": -9.3, "RPBE": null}, "spread_in_decades": 0.7}, {"celsius": 200, "log10_per_second": {"r²SCAN+rVV10": -5.0, "HSE06-D3(BJ)": -5.6, "rev-vdW-DF2": null, "RPBE": null}}, {"celsius": 300, "log10_per_second": {"r²SCAN+rVV10": null, "HSE06-D3(BJ)": -2.8, "rev-vdW-DF2": null, "RPBE": null}}]}]}, "notes": ["A separate search over sites and conformers found no product of this equation alone that lies more than 0.05 eV below this path's.", "HSE06-D3(BJ)'s exact exchange is on VASP's coarser grid (PRECFOCK = Fast). "], "states": {"about": "All of these are r²SCAN+rVV10's, unless a key names another method. An atom's number is its place in the cell, and a bonded neighbour is any atom within about 1.3 times the sum of the covalent radii, which at a saddle can be a mere contact. Energies count from the surface before the step, with any arriving gas far away. An imaginary wavenumber is from DFT's curvature along a direction that the optimiser's model gave, so its size is roughly a lower limit. Stiff vibrations are the harmonic ones above 1300 cm⁻¹, of the atoms around the reacting bonds alone. A slab's gap and edges are those of the whole thin slab at its k-points, surface states and underside included, so they aren't the material's own. Where a molecule has no bound empty level, its LUMO is a state of its box. The dipole is the whole cell's, and is positive where its positive end is on top. Bader's charges are from VASP's smooth valence density, in basins that critic2 found, and in tests lay up to 0.23 e from those of our DFT code (about 6% of Si's, and 10% of H's). ", "in_order": [{"state": "the surface before the step", "is": "a minimum", "lengths_Å": {"O114–H135": 0.96}, "stiff_vibrations_per_cm": [3583, 3807], "bonded_neighbours_Å": {"O114": "H135 0.96, Al110 1.83, Al100 1.94", "O128": "H151 0.97, Al109 1.82, Al100 1.92", "H135": "O114 0.96"}, "bader_charges_e": {"O114": -1.46, "O128": -1.52, "H135": 0.62}, "gap_eV": {"r²SCAN+rVV10": 4.97, "HSE06-D3(BJ)": 5.65}, "band_edges_from_the_vacuum_eV": {"r²SCAN+rVV10": {"highest_filled": -5.57, "lowest_empty": -0.6}, "HSE06-D3(BJ)": {"highest_filled": -6.33, "lowest_empty": -0.68}}, "dipole_e_Å": 0.84}, {"state": "the arriving gas", "is": "a molecule of ZnC₂H₆", "lengths_Å": {"Zn155–C160": 1.92}, "bonded_neighbours_Å": {"Zn155": "C160 1.92, C156 1.92", "C160": "H161 1.09, H162 1.09, H163 1.09, Zn155 1.92"}, "bader_charges_e": {"Zn155": 0.77, "C160": -0.2}, "homo_lumo_gap_eV": {"r²SCAN+rVV10": 5.9, "HSE06-D3(BJ)": 6.16}}, {"state": "the path's start", "is": "a minimum", "energy_eV": -0.77, "lengths_Å": {"H135–C160": 2.01, "Zn155–O114": 3.15, "O114–H135": 0.97, "Zn155–C160": 1.98, "Zn155–O128": 2.25}, "bonded_neighbours_Å": {"O114": "H135 0.97, Al110 1.80, Al100 1.88", "O128": "H151 0.98, Al109 1.84, Al100 1.99, Zn155 2.25", "H135": "O114 0.97", "Zn155": "C156 1.97, C160 1.98, O128 2.25", "C160": "H163 1.10, H162 1.10, H161 1.10, Zn155 1.98"}, "bader_charges_e": {"O114": -1.51, "O128": -1.5, "H135": 0.66, "Zn155": 0.91, "C160": -0.33, "sum over the atoms from the gas": -0.02}, "gap_eV": {"r²SCAN+rVV10": 4.53, "HSE06-D3(BJ)": 5.11}, "dipole_e_Å": 0.31}, {"state": "the saddle", "is": "a saddle", "energy_eV": -0.01, "lengths_Å": {"H135–C160": 1.3, "Zn155–O114": 2.74, "O114–H135": 1.37, "Zn155–C160": 2.21, "Zn155–O128": 2.07}, "angles_deg": {"O114–H135–C160": 168, "Zn155–C160–H135": 62, "H135–O114–Zn155": 42, "C160–Zn155–O114": 64}, "imaginary_wavenumber_per_cm": 863, "bonded_neighbours_Å": {"O114": "Al110 1.76, Al100 1.81", "O128": "H151 0.98, Al109 1.84, Al100 2.03, Zn155 2.07", "H135": "C160 1.30", "Zn155": "C156 1.96, C160 2.21, O128 2.07, O121 2.11", "C160": "H161 1.09, H162 1.10, H163 1.10, H135 1.30, Zn155 2.21"}, "bader_charges_e": {"O114": -1.53, "O128": -1.5, "H135": 0.38, "Zn155": 1.07, "C160": -0.31}, "gap_eV": {"r²SCAN+rVV10": 4.12, "HSE06-D3(BJ)": 4.8}, "dipole_e_Å": 0.49, "other_bonds_since_the_reactants": "O121–Zn155 formed"}, {"state": "the path's end", "is": "a minimum", "energy_eV": -1.58, "lengths_Å": {"H135–C160": 1.09, "Zn155–O114": 1.86, "O114–H135": 3.15, "Zn155–C160": 3.68, "Zn155–O128": 2.28}, "bonded_neighbours_Å": {"O114": "Al110 1.77, Al100 1.87, Zn155 1.86", "O128": "H151 0.98, Al109 1.82, Al100 2.00, Zn155 2.28", "H135": "C160 1.09", "Zn155": "O114 1.86, O121 2.20, O128 2.28, C156 1.92", "C160": "H162 1.09, H161 1.09, H163 1.09, H135 1.09"}, "bader_charges_e": {"O114": -1.5, "O128": -1.52, "H135": 0.06, "Zn155": 1.05, "C160": 0.0}, "gap_eV": {"r²SCAN+rVV10": 4.74, "HSE06-D3(BJ)": 5.49}, "dipole_e_Å": 0.43, "other_bonds_since_the_reactants": "O121–Zn155 formed"}, {"state": "the surface after the step", "is": "a minimum", "lengths_Å": {"Zn155–O114": 1.86, "Zn155–O128": 2.28}, "stiff_vibrations_per_cm": [1448, 1450, 3010, 3084, 3094, 3520], "bonded_neighbours_Å": {"O114": "Al110 1.77, Al100 1.86, Zn155 1.86", "O128": "H151 0.98, Al109 1.82, Al100 2.00, Zn155 2.28", "Zn155": "O114 1.86, O121 2.20, O128 2.28, C156 1.92"}, "bader_charges_e": {"O114": -1.51, "O128": -1.52, "Zn155": 1.04}, "gap_eV": {"r²SCAN+rVV10": 4.75, "HSE06-D3(BJ)": 5.54}, "band_edges_from_the_vacuum_eV": {"r²SCAN+rVV10": {"highest_filled": -5.72, "lowest_empty": -0.97}, "HSE06-D3(BJ)": {"highest_filled": -6.54, "lowest_empty": -1.0}}, "dipole_e_Å": 0.46, "other_bonds_since_the_reactants": "O121–Zn155 formed"}, {"state": "the leaving gas", "is": "a molecule of CH₄", "lengths_Å": {"H135–C160": 1.09}, "bonded_neighbours_Å": {"H135": "C160 1.09", "C160": "H135 1.09, H163 1.09, H162 1.09, H161 1.09"}, "bader_charges_e": {"H135": 0.0, "C160": 0.03}, "homo_lumo_gap_eV": {"r²SCAN+rVV10": 9.68, "HSE06-D3(BJ)": 10.15}}]}, "structures": {"about": "Positions in Å of the reacting groups and the atoms that hold them, with the vacuum along +z. The slab is periodic in its plane, so two bonded atoms may be printed a cell apart. The minima and saddles are r²SCAN+rVV10's.", "the path's start": "Al100 1.79 5.23 11.37; Al109 3.59 3.14 11.69; Al110 2.67 7.81 11.71; O114 1.51 6.70 12.51; O121 0.68 4.30 12.64; O128 3.19 4.65 12.66; H135 1.66 6.49 13.44; H151 3.93 5.29 12.67; Zn155 2.23 4.53 14.69; C156 2.28 2.70 15.42; H157 2.27 2.77 16.52; H158 3.17 2.09 15.18; H159 1.39 2.11 15.15; C160 2.05 6.37 15.41; H161 1.03 6.76 15.34; H162 2.26 6.27 16.48; H163 2.72 7.14 15.03", "the saddle": "Al100 1.78 5.28 11.35; Al109 3.59 3.14 11.69; Al110 2.62 7.77 11.76; O114 1.51 6.63 12.53; O121 0.67 4.24 12.63; O128 3.20 4.65 12.66; H135 1.67 6.47 13.88; H151 3.90 5.33 12.68; Zn155 1.92 4.57 14.29; C156 2.03 3.10 15.58; H157 1.89 3.43 16.61; H158 3.01 2.60 15.55; H159 1.27 2.33 15.39; C160 1.79 6.59 15.17; H161 0.92 6.36 15.79; H162 2.70 6.34 15.72; H163 1.81 7.68 15.03", "the path's end": "Al100 1.79 5.26 11.34; Al109 3.59 3.15 11.70; Al110 2.64 7.77 11.76; O114 1.54 6.64 12.56; O121 0.67 4.29 12.64; O128 3.20 4.67 12.63; H135 2.11 8.69 14.90; H151 3.94 5.30 12.63; Zn155 1.71 5.59 14.09; C156 1.80 5.06 15.93; H157 1.11 5.62 16.56; H158 2.80 5.20 16.34; H159 1.55 3.99 16.03; C160 2.15 8.71 15.99; H161 1.18 8.45 16.40; H162 2.89 7.99 16.34; H163 2.43 9.71 16.32"}, "run_times": ["search for the step's paths with the learned potential PET-MAD and D3(BJ) (163 atoms): 5,384 s on 16 vCPUs (AMD EPYC).", "first guesses at the step's saddles with the learned potential PET-MAD and D3(BJ) (163 atoms): 644 s on 16 vCPUs (AMD EPYC).", "searches for saddles and their ends with a learned potential, and not DFT, 3 runs (163 atoms): 32 to 358 s each on one shared H100.", "turning groups about their bonds, with no energies: 3 s on 4 vCPUs (AMD EPYC).", "relaxations with a learned potential, and not DFT, 2 runs (158 to 163 atoms): 36 to 40 s each on one shared H100.", "checks of the proposed structures with the learned potential PET-MAD and D3(BJ), 2 runs (163 atoms): 58 to 438 s each on 8 vCPUs (AMD EPYC).", "r²SCAN+rVV10 relaxation in VASP, with the learned potential PET-MAD choosing the steps, 11 runs (154 to 163 atoms): 382 to 1,246 s each on 32 vCPUs (AMD EPYC, Intel Xeon).", "r²SCAN+rVV10 single point in VASP, after a rough start in RPBE, 14 runs (154 to 163 atoms): 268 to 680 s each on 32 vCPUs (AMD EPYC, Intel Xeon).", "r²SCAN+rVV10 relaxation of a molecule in VASP, with the learned potential PET-MAD choosing the steps, 3 runs (5 to 9 atoms): 99 to 521 s each on 8 vCPUs (AMD EPYC).", "r²SCAN+rVV10 single point of a molecule in VASP, after a rough start in RPBE, 3 runs (5 to 9 atoms): 109 to 213 s each on 8 vCPUs (AMD EPYC).", "r²SCAN+rVV10 search for saddles and their ends in VASP, with the learned potential PET-MAD choosing the steps (163 atoms): 12,427 s on 32 vCPUs (AMD EPYC).", "search for the lowest product with the learned potential PET-MAD and D3(BJ) (163 atoms): 339 s on 16 vCPUs (AMD EPYC).", "rev-vdW-DF2 single point of a molecule in VASP, after a rough start in RPBE, 2 runs (5 to 9 atoms): 40 to 105 s each on 8 vCPUs (AMD EPYC).", "RPBE single point of a molecule in VASP, after a rough start in RPBE, 2 runs (5 to 9 atoms): 17 to 51 s each on 8 vCPUs (AMD EPYC, Intel Xeon).", "HSE06-D3(BJ) single point of a molecule in VASP, after a rough start in RPBE, 2 runs (5 to 9 atoms): 23 to 77 s each on 8 vCPUs (AMD EPYC, Intel Xeon).", "rev-vdW-DF2 single point in VASP, after a rough start in RPBE, 5 runs (154 to 163 atoms): 289 to 358 s each on 16 vCPUs (AMD EPYC, Intel Xeon).", "RPBE single point in VASP, after a rough start in RPBE, 5 runs (154 to 163 atoms): 255 to 368 s each on 16 vCPUs (AMD EPYC).", "HSE06-D3(BJ) single point in VASP, after a rough start in RPBE, 5 runs (154 to 163 atoms): 799 to 1,375 s each on 32 vCPUs (AMD EPYC).", "r²SCAN+rVV10 force constants by finite differences in VASP, 5 runs (154 to 163 atoms): 7,232 to 12,749 s each on 32 vCPUs (AMD EPYC, Intel Xeon).", "r²SCAN+rVV10 force constants by finite differences in VASP, 2 runs (5 to 9 atoms): 610 to 3,468 s each on 8 vCPUs (AMD EPYC)."]}